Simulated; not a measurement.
{"material": "amorphous Hf₇₉Ba₁₂Al₉ oxide", "family": "amorphous high-κ oxides", "design": {"base": "Hf", "second": "Ba", "second_percent": 12, "third": "Al", "third_percent": 9, "fourth": null, "fourth_percent": 0, "nitrogen": 0}, "nominal_atomic_percent": {"Al": 3.17, "Ba": 4.23, "Hf": 27.87, "O": 64.73}, "method": "The learned potential PET-MAD-S 1.6 cooled 6 melts of about 100 atoms (starting temperature 4400 to 4500 K) at 97 to 99 K/ps, with its pressure corrected to DFT's, to 45% of their starting temperature, and then to 300 K in a few ps. r²SCAN+rVV10 then relaxed each glass's atoms and volume at 0 K. Springs kept the hot anions from pairing. So fast a quench leaves more disorder than a real glass has, and the composition may really crystallise or unmix. VASP then calculated the cells in r²SCAN+rVV10 at one k-point, without spin. A cell counts as relaxed if no force is over 0.15 eV/Å. A learned potential proposes how the ions follow a strain or a field, and directions in which it slides are pinned. That can leave one cell's modulus a fifth too high. The moduli are Voigt's averages, an upper bound. Neighbours are counted within 1.32 times the cation's usual distance to its three nearest anions, and their means are over the cations. The mean bond length averages each kind of bond's median. The formation energy is from the elements' crystals and molecules, whose runs had their own cutoff and k-meshes, with no correction. The electrons' responses are plain r²SCAN's. The spectrum is of independent electrons on a finer mesh, with the empty bands raised by HSE06's shift. Tauc's line is fitted where α is 30,000 to 200,000 per cm, and no gap is given where it ends well below the cells' lowest transitions. The index is at 633 nm, from ε∞ in a finite field, with that spectrum's dispersion.", "check_against_measurements": {"summary": "Against measurements on dense films and bulk glasses of oxides and oxynitrides, this method's mean error, and its root-mean-square error in a change, were: density 1% low and 5% (45 cases); Young's modulus 18% low and 21% (29 cases); index 1% high and 3% (34 cases); dielectric constant κ 3% low and 37% (76 cases); Tauc gap 13% low and 23% (31 cases, and 1 with no value). Over amorphous materials of all sorts, they were 1% high and 2% for 50 bond lengths, and 1% high and 13% for 53 coordination numbers. No formation energy or thermal conductivity was compared.", "properties": {"density": {"bar": "met", "least_change_taken_as_resolved": "12%"}, "Young's modulus": {"bar": "missed, with an error in a change of 21% (23% among films), against a bar of 11% and 64% for predicting no change", "least_change_taken_as_resolved": "26%"}, "refractive index": {"bar": "missed, with an error in a change of 4.1% among films, against a bar of 3.5% and 19% for predicting no change", "least_change_taken_as_resolved": "7%"}, "dielectric constant κ": {"bar": "missed, with an error in a change of 37% (45% among films), against a bar of 15% and 90% for predicting no change", "least_change_taken_as_resolved": "57%"}, "Tauc gap": {"bar": "missed, with an error in a change of 23%, against a bar of 9% and 39% for predicting no change", "least_change_taken_as_resolved": "26%"}, "mean bond length": {"bar": "missed, with an error in a change of 2.7% among films, against a bar of 2% and 22% for predicting no change", "least_change_taken_as_resolved": "4%"}, "mean coordination number": {"bar": "missed, with an error in a change of 13% (15% among films), against a bar of 10% and 69% for predicting no change", "least_change_taken_as_resolved": "17%"}}}, "density_g_per_cm3": {"mean": 8.264, "standard_error": 0.071, "cells": 6}, "youngs_modulus_gpa": {"mean": 117.032, "standard_error": 2.138, "cells": 6}, "refractive_index": {"mean": 1.997, "standard_error": 0.011, "cells": 4}, "static_dielectric_constant": {"mean": 17.148, "standard_error": 0.751, "cells": 4}, "tauc_gap_ev": {"mean": 5.565, "standard_error": 0.036, "cells": 4}, "mean_coordination": {"mean": 6.302, "standard_error": 0.03, "cells": 6}, "mean_bond_length_angstrom": {"mean": 2.197, "standard_error": 0.008, "cells": 6}, "formation_energy_ev_per_atom": {"mean": -3.642, "standard_error": 0.008, "cells": 6}, "reuss_lower_bound_on_youngs_modulus_gpa": 104.159, "neighbours": {"Al": {"O": {"number": 4.3, "median_distance_angstrom": 1.783}}, "Ba": {"O": {"number": 8.56, "median_distance_angstrom": 2.84}}, "Hf": {"O": {"number": 6.204, "median_distance_angstrom": 2.098}}, "O": {"Al": {"number": 0.221, "median_distance_angstrom": 1.783}, "Ba": {"number": 0.55, "median_distance_angstrom": 2.84}, "Hf": {"number": 2.663, "median_distance_angstrom": 2.098}}}, "spectrum": {"note": "Near and below the gap it includes the defect states that so fast a quench leaves.", "photon_energy_ev": [4.6, 5.1, 5.6, 6.1, 6.6, 7.1, 7.6, 8.1, 8.6], "epsilon_2": [0.0, 0.002, 0.046, 0.358, 1.221, 2.671, 3.876, 4.715, 4.918]}, "notes_on_the_results": {"remarks": ["HSE06's highest filled and lowest empty levels at Γ, which may be a defect's, lie 5.13, 5.56, 5.13, 5.47 eV apart in the cells. It puts the six levels on each side of the gap 1.09 eV further apart, on average, than r²SCAN does.", "Tauc's line is fitted to the cells' mean r²SCAN spectrum of independent electrons, raised by that much, where α is 30,000 to 200,000 cm⁻¹. α first reaches 10,000 cm⁻¹ at 5.75 eV and 100,000 cm⁻¹ at 6.40 eV.", "The cells' own indices are 1.971, 1.986, 2.019, 2.011, and those cells' mean density is 8.274 g/cm³."]}, "run_times": ["melt and quench on the learned potential PET-MAD-S 1.6 (with VASP's single points, to correct its pressure), 6 runs (97 to 102 atoms): 4,126 to 6,761 s each on 4 vCPUs (AMD EPYC, Intel Xeon).", "r²SCAN+rVV10 relaxation in VASP, 6 runs (97 to 102 atoms): 320 to 1,009 s each on 16 vCPUs (AMD EPYC, Intel Xeon).", "r²SCAN response to a field in VASP, 4 runs (97 to 102 atoms): 936 to 2,344 s each on 16 vCPUs (AMD EPYC, Intel Xeon).", "r²SCAN+rVV10 force constants in VASP, 4 runs (97 to 102 atoms): 628 to 1,338 s each on 16 vCPUs (AMD EPYC).", "r²SCAN+rVV10 elastic constants in VASP, 6 runs (97 to 102 atoms): 960 to 1,718 s each on 16 vCPUs (AMD EPYC, Intel Xeon).", "HSE06 levels in VASP, 4 runs (97 to 102 atoms): 270 to 395 s each on 16 vCPUs (AMD EPYC).", "r²SCAN optical spectrum in VASP, 4 runs (97 to 102 atoms): 654 to 1,314 s each on 16 vCPUs (AMD EPYC)."]}